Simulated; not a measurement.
{"formula": "La2ZnSe4", "space_group": "Fd-3m", "property": "dielectric response", "method": {"name": "r²SCAN perturbation theory for the field, and r²SCAN+rVV10 finite displacements for the vibrations, at 0 K", "program": "dft", "known_error": "In our tests against measurements, in r²SCAN, electronic permittivities of main-group and closed-shell compounds were typically 4% too high (65 crystals), and static ones under 20 were 4% off (85, mostly measured at room temperature)."}, "notes": ["In our tests on crystals that have gaps under 1.5 eV and no Pb or Bi, the electronic permittivity was up to 40% off.", "The indices and the reflectance, at normal incidence, hold well below the gap and above the vibrations, and the polarisability is by Clausius and Mossotti's relation.", "Tensors have x along a and y in the plane of a and b, and a Born tensor is that of the atom at its site's listed position, with a row for each direction of the field.", "The listed frequencies are harmonic, at Γ and transverse, with each degenerate set given once. Stability away from Γ wasn't calculated."], "caution": "Some of these results are doubtful; see the notes after them.", "values": {"static_permittivity": 17.7, "electronic_permittivity": 6.72, "ionic_permittivity": 10.9, "refractive_index": 2.59, "principal_refractive_indices": [2.593, 2.593, 2.593], "birefringence": 0.0, "reflectance_below_the_gap": 0.197, "electronic_polarisability_Å3_per_formula_unit": 32.9, "static_permittivity_tensor": [[17.7, 0, 0], [0, 17.7, 0], [0, 0, 17.7]], "electronic_permittivity_tensor": [[6.72, 0, 0], [0, 6.72, 0], [0, 0, 6.72]], "born_charges_e": [{"site": "La", "mean": 3.95, "tensor": [[3.95, 0.15, 0.15], [0.15, 3.95, 0.15], [0.15, 0.15, 3.95]]}, {"site": "Zn", "mean": 2.85}, {"site": "Se", "mean": -2.69, "tensor": [[-2.69, -0.45, -0.45], [-0.45, -2.69, -0.45], [-0.45, -0.45, -2.69]]}], "infrared_active_frequencies_cm-1": [75, 118, 141, 177], "permittivity_that_each_adds": [1.39, 6.02, 2.52, 1.01], "other_optical_frequencies_cm-1": [25, 75, 105, 105, 106, 124, 135, 139, 148, 166, 193, 208], "highest_polar_longitudinal_frequency_cm-1": 215}, "structure": {"origin_choice": 2, "cell": {"a": 11.884}, "sites": [["La", "16c", 0, 0, 0], ["Zn", "8b", 0.375, 0.375, 0.375], ["Se", "32e", 0.2525, 0.2525, 0.2525]], "relaxed_in": "r²SCAN+rVV10", "starting_structure": "a guess, made by putting other elements into a known structure and scaling its cell"}, "ground_state": {"method": "r²SCAN+rVV10", "program": "dft", "energy_above_hull_meV_per_atom": 192, "magnetic_order": "none"}, "notes_on_the_results": {"notes": ["The least direct gap is only 0.64 eV in r²SCAN+rVV10, whose gaps are usually too narrow, so the electronic permittivity and the figures that grow with it may be too large. In our tests r²SCAN's ε∞ was 7% above measurement in GaAs, but 29% in Cu₂O, whose band edge has d states.", "Of the 10.9 that the ions add to the mean permittivity, 6.02 comes from the vibration at 118 cm⁻¹ (kinetic energy 60% La and 39% Se), 2.52 from that at 141 cm⁻¹ (60% Zn and 32% Se) and 1.39 from that at 75 cm⁻¹ (47% Se, 27% Zn and 26% La). The polar vibrations' mean frequency, weighted by what each adds and taken over inverse squares, is 114 cm⁻¹.", "The lowest optical vibration's kinetic energy is 61% La and 39% Se, and the highest one's 56% La and 44% Se.", "The structure's symmetry forbids piezoelectricity.", "The remaining notes are on the crystal's structure and ground state.", "At its size, the gap in r²SCAN+rVV10 is typically 20 to 40% too narrow, by our tests, and can be under half the real one."]}, "run_times": {"this_property": ["r²SCAN+rVV10 finite-difference Γ-point phonons with their ground state (14 atoms, 5×5×5 k-mesh): 85 s on 16 vCPUs (Intel Xeon).", "r²SCAN DFPT permittivity and Born charges with their ground state (14 atoms, 5×5×5 k-mesh, further k-points of its own for the field's response): 49 s on 16 vCPUs (AMD EPYC).", "Together these used 36 vCPU-minutes."]}}